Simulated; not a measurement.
{"formula": "CrFeB3", "space_group": "Cmcm", "property": "magnetic ground state among collinear orders", "method": {"name": "r²SCAN", "program": "dft", "known_error": "On metals of V to Ni other than oxides and halides in our tests, it told rightly whether a magnet has a net moment or is an antiferromagnet in 82 of 96, made strong magnets' net moments 14% too large on average, and gave moments to 13 of 22 that have no magnetic order. Its competing phases and elements may have used any of our builds. Put on one zero, their energies agreed within 0.13 meV per atom in nine of ten, but about one magnetic run in fifty ended in another state."}, "notes": ["The moments are spins alone, and a site's is that within a sphere whose radius is about 0.4 of its atom's shortest bond.", "r²SCAN puts the magnetic metals Cr, Fe and Co too low in energy beside many of their compounds, so one that has been made can seem unstable, most of all where that element is among its competing phases.", "Plain r²SCAN's moments in the antiferromagnetic metals that we tested were about right where the measured ones are large, but 1 to 2 μB too high where those are about 2 μB or less. Plain r²SCAN also gives moments, small or large, to many metals that have no magnetic order."], "caution": "Some of these results are doubtful; see the notes after them.", "structure": {"cell": {"a": 3.018, "b": 17.555, "c": 2.958}, "sites": [["Cr", "4c", 0, 0.0718, 0.25], ["Fe", "4c", 0, 0.7966, 0.25], ["B", "4c", 0, 0.3786, 0.25], ["B", "4c", 0, 0.4753, 0.25], ["B", "4c", 0, 0.6765, 0.25]], "relaxed_in": "r²SCAN", "starting_structure": "a calculated one from the Open Quantum Materials Database"}, "values": {"magnetic_order": "antiferromagnetic", "kind_of_order_is_decided_in_this_method": true, "net_moment_μB_per_formula_unit": 0.0, "site_moments_μB": {"Cr": [1.64, -1.64], "Fe": [1.7, -1.7]}, "list_of_orders": [{"order": "the ground state's order (spins opposed in all of the Fe–Fe pairs at 2.67 Å, all of the Cr–Fe pairs at 2.74 Å, all of the Cr–Cr pairs at 2.92 Å and none at 2.96 Å)", "energy_meV_per_magnetic_atom": -54}, {"order": "spins opposed in all of the Fe–Fe pairs at 2.67 Å, all of the Cr–Fe pairs at 2.74 Å, none of the Cr–Cr pairs at 2.92 Å and none at 2.96 Å", "energy_meV_per_magnetic_atom": -37}, {"order": "spins opposed in half of the Fe–Fe pairs at 2.67 Å, none of the Cr–Fe pairs at 2.74 Å, none of the Cr–Cr pairs at 2.92 Å and none at 2.96 Å (2.1 μB on Fe)", "energy_meV_per_magnetic_atom": -25}, {"order": "Cr opposed to Fe (spins opposed in none of the Fe–Fe pairs at 2.67 Å, all of the Cr–Fe pairs at 2.74 Å, none of the Cr–Cr pairs at 2.92 Å and none at 2.96 Å)", "energy_meV_per_magnetic_atom": -17.1}, {"order": "parallel spins", "energy_meV_per_magnetic_atom": 0}]}, "ground_state": {"method": "r²SCAN", "program": "dft", "energy_above_hull_meV_per_atom": 9}, "notes_on_the_results": {"notes": ["By their coarse meshes of k-points, the list's energies can be several meV off.", "Spins are opposed in all of the Fe–Fe pairs at 2.67 Å and in all of the Cr–Fe pairs at 2.74 Å. The spins form alternating (010) layers, 1.6 to 2.5 Å apart.", "This is the lowest state found from 33 collinear starts. The list's distances and energies, per Cr or Fe atom, are from rougher runs with fewer k-points, on one structure close to the final one. With the two compared states relaxed and with the full k-points, this state lies 14.8 meV per Cr or Fe atom below parallel spins. The list leaves out further states, from +33 up."]}}